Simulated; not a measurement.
{"formula": "RbGd2CuS4", "space_group": "Cmcm", "property": "magnetic ordering temperature, exchange couplings and magnons", "method": {"name": "r²SCAN fit to collinear orders' energies, with a classical Monte Carlo", "program": "The DFT code and UppASD 6.0.2", "known_error": "Our tests had too few crystals with such spins to give its error."}, "notes": ["The couplings are from the energies of collinear orders, with the relaxed crystal held. 17 runs were made, in cells of up to 32 atoms. The k-meshes have 12 to 24 points.", "The magnons are from linear spin-wave theory without anisotropy.", "The Curie–Weiss temperature is much rougher than an ordering temperature, and can have the wrong sign where couplings compete.", "A coupling's neighbours are the number of such pairs that an atom of its first site has, on average.", "The model lacks the coupling between spins two steps apart along a row of neighbours that repeats every 4.01 Å. Where other fits of ours had such a coupling, it made 23 of 149 otherwise stable orders unstable, so a spiral isn't ruled out for the crystal.", "With the same couplings, quantum spins S would have mean-field and Curie–Weiss temperatures (S + 1)/S times as large as these classical ones.", "The model leaves out the spins' dipolar energy, which matters where they order at a few kelvin.", "The remaining notes are on the crystal's structure and ground state.", "The gap in r²SCAN is typically 20 to 30% too narrow, by our tests.", "r²SCAN can choose the wrong magnetic order, or give one to a crystal that really has none."], "values": {"neel_temperature_K": 9.1, "mean_field_temperature_K": 14, "curie_weiss_temperature_K": -18, "model_keeps_the_order": true, "magnon_bandwidth_meV": 1.1, "fastest_magnon_speed_km_per_s": 0.57, "slowest_magnon_speed_km_per_s": 0.33, "mean_spins_with_what_they_induce_μB": {"Gd": 7.0}, "chief_couplings": [{"pair": "Gd–Gd", "distance_Å": 4.01, "neighbours": 2, "spins": "parallel", "J_meV": -0.2}, {"pair": "Gd–Gd", "distance_Å": 4.09, "neighbours": 1, "spins": "opposed", "J_meV": -0.18}, {"pair": "Gd–Gd", "distance_Å": 4.14, "neighbours": 2, "spins": "opposed", "J_meV": -1.17}, {"pair": "Gd–Gd", "distance_Å": 5.21, "neighbours": 1, "spins": "opposed", "J_meV": -0.44}, {"pair": "Gd–Gd", "distance_Å": 5.72, "neighbours": 2, "spins": "opposed", "J_meV": -0.58}, {"pair": "Gd–Gd", "distance_Å": 6.58, "neighbours": 2, "spins": "opposed", "J_meV": -0.05}, {"pair": "Gd–Gd", "distance_Å": 7.2, "neighbours": 4, "spins": "parallel", "J_meV": 0.0}, {"pair": "Gd–Gd", "distance_Å": 7.87, "neighbours": 4, "spins": "parallel", "J_meV": -0.04}]}, "structure": {"cell": {"a": 4.009, "b": 13.836, "c": 13.821}, "sites": [["Rb", "4c", 0, 0.1062, 0.25], ["Gd", "8f", 0, 0.3656, 0.0613], ["Cu", "4c", 0, 0.8339, 0.25], ["S", "4a", 0, 0, 0], ["S", "4c", 0, 0.423, 0.25], ["S", "8f", 0, 0.2601, 0.6103]], "relaxed_in": "r²SCAN", "starting_structure": "a measured one from the Crystallography Open Database"}, "ground_state": {"method": "r²SCAN", "program": "dft", "energy_above_hull_meV_per_atom": 0, "magnetic_order": "antiferromagnetic"}, "notes_on_the_results": {"notes": ["They are fitted to E = −Σ J e·e over pairs of unit vectors, so a positive J favours parallel spins. There are 9 couplings, out to 7.9 Å, which take in those of longer bonds. Of the couplings, 1 is too small to tell from none, and taken as none. The fit has no separate term for one bond within that reach. The fit misses the energies by 0.01 meV per spin, where those energies span 4.2 meV per spin.", "All of one atom's couplings add up to: Gd +3.65 meV. In such a sum each counts as positive where it favours this order. In the model, parallel spins lie 4.2 meV per spin above this order, with the structure held.", "In the model this order is stable against every small turn, so no spiral, canting or other order lies lower."]}, "run_times": {"this_property": ["r²SCAN single point, 9 runs (spin-polarised): from 20 s (16 atoms, 24 k-points) to 60 s (32 atoms, 12 k-points) on 4 vCPUs (AMD EPYC), summing to 6.4 min.", "r²SCAN single point, 8 runs (32 atoms, spin-polarised): from 11 s (12 k-points) to 35 s (24 k-points) on 16 vCPUs (AMD EPYC), summing to 2.8 min.", "UppASD, classical Heisenberg Monte Carlo temperature scan with the model's ground state and spin waves (4 spins and 36 couplings per cell, supercells of some thousands of spins): 17 s on 16 vCPUs (Intel Xeon).", "Together these used 74 vCPU-minutes."]}}